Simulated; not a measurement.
{"formula": "Sc4Ir2Pt", "space_group": "R-3m", "property": "plasma frequency and Fermi velocity", "method": {"name": "r²SCAN", "program": "The DFT code and BoltzTraP2 26.3.1", "known_error": "In our tests on 28 metals, its plasma frequencies missed the measured ones by 13% in the median and were mostly too high, most of all in the magnets Fe and FeSn, at 1.7 and 2.6 times the measured."}, "notes": ["BoltzTraP2 interpolated the bands from 169 irreducible k-points. The sums over the Fermi surface are at 300 K, without spin–orbit coupling. The plasma frequency is Drude's, unscreened. All electrons are taken to have one mean free path λ, which isn't calculated. Correlations that make electrons heavier are left out."], "structure": {"cell": {"a": 4.537, "c": 22.143}, "sites": [["Sc", "6c", 0, 0, 0.1281], ["Sc", "6c", 0, 0, 0.3795], ["Ir", "6c", 0, 0, 0.2513], ["Pt", "3a", 0, 0, 0]], "relaxed_in": "r²SCAN", "starting_structure": "a calculated one from the Alexandria database"}, "values": {"plasma_frequency_eV": 4.11, "rms_fermi_velocity_1e5_m_per_s": 4.92, "resistivity_times_mean_free_path_1e-16_ohm_m2": 14.8, "lowest_plasma_frequency_eV": 4.09, "highest_plasma_frequency_eV": 4.15, "resistivity_times_mean_free_path_along_best_axis_1e-16_ohm_m2": 14.3, "resistivity_times_mean_free_path_along_worst_axis_1e-16_ohm_m2": 15.1}, "ground_state": {"method": "r²SCAN", "program": "dft", "energy_above_hull_meV_per_atom": 8, "magnetic_order": "none"}, "notes_on_the_results": {"notes": ["The plasma frequency is 4.09 eV in the ab plane and 4.15 along c, with a root mean square of 4.11. On their own k-mesh, these sums have 0.50 states per eV and atom at the Fermi level.", "The resistivity times λ is 15.1 × 10⁻¹⁶ Ω m² in the ab plane and 14.3 along c, with a harmonic mean of 14.8."]}, "run_times": {"this_property": ["r²SCAN single point with band energies, 2 runs (7 atoms, 392 k-points): 16 s (bands at 58 k-points) and 18 s (bands at 169 k-points) on 4 vCPUs (AMD EPYC).", "r²SCAN single point with band energies (7 atoms, 392 k-points, bands at 320 k-points): 12 s on 16 vCPUs (AMD EPYC).", "BoltzTraP2, band interpolation and Boltzmann transport, 2 runs (7 atoms, 3 bands): 4 s (58 irreducible k-points) and 4 s (169 irreducible k-points) on 4 vCPUs (AMD EPYC).", "Together these used 6.0 vCPU-minutes."]}}